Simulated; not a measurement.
{"formula": "BiMnSe3", "space_group": "P2_1/m", "property": "band gap", "method": {"name": "HSE06, without phonons or spin–orbit coupling", "program": "dft", "known_error": "In our tests HSE06 and r²SCAN disagreed on which magnets are half-metals, as on Co₂MnSi and Co₂FeSi, and we have no test of one spin's gap against measurement."}, "notes": ["HSE06 exaggerates a metal's splitting of the spins, and can make a half-metal of one that really has no such gap, or no moments.", "The calculation keeps the crystal's symmetry, so it could miss a gap that needs orbitals or charges to order, or atoms to pair.", "The remaining notes are on the crystal's structure and ground state.", "Without a U, r²SCAN+rVV10 can turn an insulating sulfide or selenide with moments into a metal, as r²SCAN did GaV₄S₈ in our tests, though most such metals had no gap in HSE06 either.", "r²SCAN+rVV10 can give a metal moments that are too large, or that the real one lacks, and can choose the wrong order."], "structure": {"cell": {"a": 6.379, "b": 3.922, "c": 10.142, "beta": 95.36}, "sites": [["Bi", "2e", 0.1635, 0.25, 0.1473], ["Mn", "2e", 0.2679, 0.25, 0.5122], ["Se", "2e", 0.553, 0.25, 0.356], ["Se", "2e", 0.7396, 0.25, 0.0385], ["Se", "2e", 0.9379, 0.25, 0.6337]], "relaxed_in": "r²SCAN+rVV10", "starting_structure": "a calculated one from the Alexandria database"}, "values": {"band_gap_eV": 0.0, "gap_of_one_spin_eV": 1.37}, "ground_state": {"method": "r²SCAN+rVV10", "program": "dft", "energy_above_hull_meV_per_atom": 62, "band_gap_eV": 0.0, "band_gap_with_spin_orbit_eV": 0.0, "magnetic_order": "ferromagnetic"}, "notes_on_the_results": {"notes": ["It is a half-metal in HSE06: the minority spin has a gap of 1.37 eV, with the Fermi level about 0.3 eV above the gap's lower edge.", "In r²SCAN+rVV10 it is a half-metal too."]}, "run_times": {"this_property": ["HSE06 single point with band energies, 2 runs (10 atoms, 72 k-points, bands at 14 k-points, spin-polarised): 12 to 14 min each on 16 vCPUs (AMD EPYC).", "PBEsol+U single point, 2 runs (10 atoms, 12 k-points, spin-polarised): 9 to 10 s each on 4 vCPUs (AMD EPYC).", "PBEsol+U search for the lowest filling of the orbitals (10 atoms, 12 k-points, spin-polarised, light settings): 9 s on 4 vCPUs (AMD EPYC).", "Together these used 6.9 vCPU-hours."]}}